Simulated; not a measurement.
{"formula": "La2Si2O7", "space_group": "P-1", "property": "spin–orbit splittings at the band edges", "method": {"name": "r²SCAN with spin–orbit coupling", "program": "dft", "known_error": "In our tests on 11 semiconductors with no atom heavier than tellurium, r²SCAN's split-off energies were typically 5% under the measured ones (in Carrier and Wei, arXiv:cond-mat/0403409), while its gaps are usually too narrow, and its spin splittings have had only one test against measurement (Sakano et al., arXiv:1205.3005)."}, "notes": ["The bands, and so the gap, were made self-consistent with spin–orbit coupling, with no atom moved.", "The crystal has an inversion, which with time reversal keeps every level twofold, so no band's spins are split.", "Coordinates of k are in the reciprocal axes of the conventional cell.", "The remaining notes are on the crystal's structure and ground state.", "A crystal with this formula and space group has been made, but this one began from another, predicted structure, and needn't have the same arrangement of atoms.", "The gap in r²SCAN is typically 20 to 30% too narrow, by our tests."], "caution": "The crystal's structure or ground state is in some doubt; see the notes after the results.", "values": {"r²SCAN_gap_without_the_coupling_eV": 5.19, "r²SCAN_gap_with_the_coupling_eV": 5.2, "valence_top_at": "near k = (−0.08, 0.33, 0.5)", "conduction_bottom_at": "zone-boundary point k = (0, 0, 0.5)", "valence_spin_splitting_meV": 0, "valence_spin_splitting_coefficient_α_eV_Å": 0, "conduction_spin_splitting_meV": 0, "conduction_spin_splitting_coefficient_α_eV_Å": 0}, "structure": {"cell": {"a": 6.857, "b": 6.949, "c": 12.534, "alpha": 86, "beta": 90.03, "gamma": 89.63}, "sites": [["La", "2i", 0.0531, 0.17, 0.1201], ["La", "2i", 0.12, 0.4157, 0.3621], ["La", "2i", 0.3499, 0.6763, 0.1004], ["La", "2i", 0.3573, 0.2457, 0.629], ["Si", "2i", 0.1457, 0.3457, 0.8832], ["Si", "2i", 0.155, 0.8738, 0.3921], ["Si", "2i", 0.3731, 0.7587, 0.5962], ["Si", "2i", 0.4888, 0.8227, 0.8215], ["O", "2i", 0.0019, 0.5027, 0.8196], ["O", "2i", 0.0076, 0.8287, 0.078], ["O", "2i", 0.0229, 0.2663, 0.5645], ["O", "2i", 0.0843, 0.07, 0.3274], ["O", "2i", 0.2293, 0.5818, 0.6187], ["O", "2i", 0.2447, 0.4045, 0.9941], ["O", "2i", 0.2933, 0.7328, 0.3235], ["O", "2i", 0.2916, 0.9172, 0.5001], ["O", "2i", 0.3092, 0.7836, 0.9027], ["O", "2i", 0.3229, 0.276, 0.81], ["O", "2i", 0.368, 0.0146, 0.136], ["O", "2i", 0.3742, 0.3606, 0.2052], ["O", "2i", 0.3962, 0.8954, 0.6986], ["O", "2i", 0.4216, 0.3234, 0.4436]], "relaxed_in": "r²SCAN", "starting_structure": "a calculated one from the Open Quantum Materials Database"}, "ground_state": {"method": "r²SCAN", "program": "dft", "energy_above_hull_meV_per_atom": 17, "magnetic_order": "none"}, "notes_on_the_results": {"notes": ["Without the coupling, neither edge is a threefold level that lies clear of the other bands, so no split-off energy is given.", "The remaining notes are on the crystal's structure and ground state.", "The crystal lies 17 meV per atom above another structure of this formula, in space group P4_1."]}, "run_times": {"this_property": ["r²SCAN+SOC single point with band energies (44 atoms, 16 k-points, with a search for the band edges over many further k-points): 58 s on 16 vCPUs (AMD EPYC)."]}}